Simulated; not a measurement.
{"title": "Diffusion of Na through IrO₂, by Ir vacancies", "series": ["Guests in IrO₂, on the Ir site", "Na in conducting borides, oxides and phosphides, on a metal's site"], "method": "Plane-wave PAW DFT in our DFT code, in a neutral periodic cell of the ideal crystal, of fixed size, at 0 K, with no zero-point energy or spin–orbit coupling. The learned potential PET-MAD-S 1.6 proposed starting structures, and gives none of the values. r²SCAN relaxed them with quicker settings: a 2×2×2 k-mesh, a smearing of 0.2 eV, coarser grids, larger cores for a host's late metals, and plane waves that fade out around 390 eV. r²SCAN's energies are single points at those structures, on a 5×5×5 mesh (interpolated from a coarser one) with that cutoff at 570 eV and a search for lower electronic and magnetic states, and are extrapolated from a smearing of 0.1 eV to none. PBEsol, RPBE and optB86b-vdW gave single points on the coarse mesh, with spin only where r²SCAN has moments and with those structures stretched to each one's own lattice, and take r²SCAN's correction for the mesh.", "search": "The potential found 22 forms and tried 131 paths between them. r²SCAN then made 23 relaxations, screened the saddles that could matter by single points, and made 21 climbing-image elastic bands, from bent starts. No saddle's vibrations were calculated. The search allows one vacancy, within 5.7 Å of the guest, and at most one host atom on a wrong site, so it leaves out clusters of vacancies. This is diffusion through the perfect lattice, while in a real film grain boundaries are often much faster.", "definitions": "The migration barrier is the highest saddle of the lowest path found on which the guest can travel without end, over the defect's lowest form. The pair has to travel as a whole, so the vacancy must also get round the guest, or leave it and come back. A binding energy is positive where the two attract. The activation energies are the highest saddle over the lone guest on its site, with and without the cost of making the vacancy, and hold at low temperature while few guests are paired. But where a vacancy costs less than the binding energy, most guests on these sites are paired in equilibrium, so the one with equilibrium vacancies counts from the pair, and equals the migration barrier. Clusters aren't allowed for. A guest that prefers another sort of site has to pay that difference too. A removed host atom goes to a reservoir at either of two limits. Each is where the host meets that pure element (face-centred cubic Ir; O₂ gas) or, if that comes first, where the other element's vacancies cost nothing. Each method has its own limits, which are named as in r²SCAN. These are outer bounds, which ignore antisites, the host's other compounds and any that the guest would form. A relaxation volume is by how much the defect would swell the crystal at a fixed shape (which the bulk modulus also assumes), and directions are on the conventional cell's three axes.", "known_errors": "Against measurements, the main method's activation energies with equilibrium vacancies, taken at a pure element's chemical potential or midway between the two and not at these records' narrower limits, were 51% off on average (2.25 eV, and at worst 101% too high, for Mo in MoSi₂) for 10 cases in TiC, ZrC, NbC, NiAl, MoSi₂, TiSi₂, CoSi₂ and TiN, and 9 were too high. That misses our mark for the values. The other functionals erred alike. The cell's size and the search's limits explain a part. The rest, which wasn't tested, is probably that real samples are off stoichiometry, and diffuse by clusters of defects or along boundaries. So diffusion in a real film may be many decades faster. The barrier wasn't checked apart from the other terms. In tests, a final mesh 1.6 times as dense moved 9 barriers by 0.01 eV on average (0.4% of their size, and 0.03 eV at most), and 21 vacancies' formation energies by 0.03 eV on average (1.4% of their size, and 0.13 eV at most). Cells of twice the size moved 14 barriers by 0.09 eV on average (3.0% of their size, and 0.39 eV at most), and 12 vacancies' formation energies by 0.07 eV on average (2.3% of their size, and 0.29 eV at most). VASP in our DFT code's place moved 7 barriers by 0.01 eV on average (0.3% of their size, and 0.02 eV at most), and 4 vacancies' formation energies by 0.01 eV on average (0.3% of their size, and 0.02 eV at most). The search can miss a lower path or form. Of 53 routes that a test searched again, twice as hard and with other potentials, 4 ended with a saddle or a resting form over 0.1 eV lower, and 2 with one that much higher, by up to 23% of the barrier. Binding energies are less sure in proportion. The denser mesh moved 7 of them by 0.03 eV on average (9% of their size, and 0.06 eV at most), and the larger cells moved 10 by 0.04 eV (10%, and 0.14 eV at most).", "doubts": ["Some of these results are doubtful; see the notes after them."], "host": {"name": "IrO₂", "structure": "rutile", "space_group": "P4_2/mnm (136)", "r²SCAN lattice constants, Å": [4.488, 4.488, 3.161], "r²SCAN bulk modulus, GPa": 305, "supercell": "144 sites, at least 12.69 Å from their images", "formation energy, eV per atom": {"r²SCAN": -0.95, "PBEsol": -0.88, "RPBE": -0.61, "optB86b-vdW": -0.95}, "r²SCAN mean Bader charges, e": {"Ir": 1.86, "O": -0.93}, "r²SCAN chemical potentials, in eV from the pure elements'": {"Ir-rich": {"Ir": 0.0, "O": -1.43}, "O-rich": {"Ir": -2.86, "O": 0.0}}}, "values": {"migration barrier, eV": {"r²SCAN": 4.02, "PBEsol": 3.94, "RPBE": 3.55, "optB86b-vdW": 3.85}, "vacancy's formation energy, eV": {"against pure Ir": {"r²SCAN": 3.88, "PBEsol": 2.99, "RPBE": 2.2, "optB86b-vdW": 3.08}, "Ir-rich": {"r²SCAN": 3.88, "PBEsol": 2.99, "RPBE": 2.2, "optB86b-vdW": 3.08}, "O-rich": {"r²SCAN": 1.02, "PBEsol": 0.34, "RPBE": 0.38, "optB86b-vdW": 0.24}}, "activation energy with equilibrium vacancies, eV": {"Ir-rich": {"r²SCAN": 7.85, "PBEsol": 6.89, "RPBE": 5.7, "optB86b-vdW": 6.89}, "O-rich": {"r²SCAN": 4.99, "PBEsol": 4.24, "RPBE": 3.88, "optB86b-vdW": 4.05}}, "binding energy of the lowest pair, eV": {"r²SCAN": 0.05, "PBEsol": 0.04, "RPBE": 0.05, "optB86b-vdW": 0.04}, "activation energy at a fixed concentration of vacancies, eV": {"r²SCAN": 3.97, "PBEsol": 3.9, "RPBE": 3.5, "optB86b-vdW": 3.81}, "r²SCAN binding energy of a pair 5.71 Å apart, eV": 0.02, "the path's highest hop that moves the guest": {"in which": "the guest moves 2.24 Å", "its top over the lowest pair, eV": {"r²SCAN": 1.6, "PBEsol": 1.49, "RPBE": 1.51, "optB86b-vdW": 1.49}}, "directions": "That barrier is for travel along [1 -1 0] or any equivalent. A vacancy that goes further than 5.7 Å from the guest wasn't tried, and might open more directions at that barrier.", "migration barrier within the (1 -1 0) plane or any equivalent (an upper bound), eV": {"r²SCAN": 4.38, "PBEsol": 4.34, "RPBE": 3.88, "optB86b-vdW": 4.17}, "migration barrier in all three dimensions (an upper bound), eV": {"r²SCAN": 4.76, "PBEsol": 4.82, "RPBE": 4.2, "optB86b-vdW": 4.64}, "agreement": "r²SCAN, PBEsol, RPBE and optB86b-vdW put the migration barrier from 3.55 to 4.02 eV, a spread of 12% of r²SCAN's value."}, "rates": {"about": "Each is log₁₀ of a rate in s⁻¹, as ν exp(−E/kT) with that functional's energy. ν is 5.2 THz, the frequency in a sine-shaped well of the limiting hop's r²SCAN height, length and mass. That leaves out the entropy and the number of equivalent hops, which can add two or more decades, and an error of 0.1 eV is 0.75 decades at 400 °C.", "one pair's passages over the highest saddle": {"100 °C": {"r²SCAN": -41.6, "PBEsol": -40.5, "RPBE": -35.2, "optB86b-vdW": -39.3}, "400 °C": {"r²SCAN": -17.4, "PBEsol": -16.8, "RPBE": -13.8, "optB86b-vdW": -16.1}, "800 °C": {"r²SCAN": -6.2, "PBEsol": -5.8, "RPBE": -3.9, "optB86b-vdW": -5.4}}}, "the lowest form, in r²SCAN": {"form": "The guest is on a site of Ir, 0.0 Å from its centre. Empty site: Ir (5.5 Å from the guest).", "guest's nearest atoms' distances, Å": {"O": [2.08, 2.08, 2.12, 2.12, 2.13, 2.13]}, "guest's Bader charge, e": 0.86, "guest's Bader volume, Å³": 6.2, "guest's moment, μB": 0.0, "relaxation volume, Å³": -0.5, "atoms around the guest (x y z from it, Å)": "O 1.49 1.45 0.00; O -1.46 -1.48 0.00; O -0.90 0.90 -1.70; O 0.91 -0.90 1.69; O -0.91 0.89 1.70; O 0.90 -0.91 -1.70; Ir 0.00 0.00 3.15; Ir 0.01 0.00 -3.16; O -1.37 3.07 0.03; O -3.08 1.37 -0.01; O 3.08 -1.37 0.00; O 1.37 -3.08 -0.01"}, "the highest saddle, in r²SCAN": {"on a hop in which": "an atom of Ir moves 1.92 Å", "that atom's nearest atoms' distances, Å": {"O": [1.8, 1.84, 1.98, 2.04]}, "guest's nearest atoms' distances, Å": {"O": [2.01, 2.06, 2.1, 2.11, 2.16, 2.21]}, "guest's Bader charge, e": 0.86, "guest's Bader volume, Å³": 6.1, "guest's moment, μB": 0.0, "relaxation volume, Å³": 3.6, "atoms around the guest (x y z from it, Å)": "O -1.56 -1.26 0.03; O 0.91 -0.70 -1.71; O 0.90 -0.70 1.77; O 1.36 1.60 -0.13; O -0.90 1.08 -1.64; O -0.79 1.20 1.68; Ir 0.66 2.49 1.32; Ir -0.02 0.21 -3.13; O 1.34 -2.86 0.02; Ir -0.02 0.16 3.22; O 3.07 -1.18 0.03; Ir 2.23 -2.03 -1.58; O -1.25 3.18 0.08; Ir 2.22 -2.03 1.64; Ir -2.33 -2.05 -1.53; O -3.10 1.59 0.02; Ir -2.32 -2.07 1.60"}, "path": {"about": "Energies here are r²SCAN's with the quicker settings, over form A, which is the lowest with the final ones. These hops can be repeated without end, and each round advances the guest by 3.17 Å along [1 -1 0] on average.", "forms": {"A": {"energy, eV": 0.0, "form": "The guest is on a site of Ir, 0.0 Å from its centre. Empty site: Ir (5.5 Å from the guest)."}, "B": {"energy, eV": 0.08, "form": "The guest is on a site of Ir, 0.01 Å from its centre. Empty site: Ir (4.5 Å from the guest)."}, "C": {"energy, eV": 1.57, "form": "The guest lies off the sites, 1.63 Å from the nearest. Empty sites: Ir (2.2 Å from the guest), Ir (2.2 Å from the guest)."}, "D": {"energy, eV": 3.85, "form": "The guest is on a site of Ir, 0.2 Å from its centre. Empty or shared sites: Ir (3.6 Å from the guest), Ir (4.7 Å from the guest). An atom of Ir (2.9 Å from the guest) lies off the sites, 1.83 Å from an atom of O."}, "E": {"energy, eV": 2.2, "form": "The guest is on a site of Ir, 0.08 Å from its centre. Empty or shared sites: Ir (3.5 Å from the guest), Ir (4.5 Å from the guest). An atom of Ir (3.7 Å from the guest) lies off the sites, 1.85 Å from an atom of O."}, "F": {"energy, eV": 0.73, "form": "The guest is on a site of Ir, 0.07 Å from its centre. Empty site: Ir (3.6 Å from the guest)."}}, "hops": [{"from": "B", "to": "C", "in which": "the guest moves 2.24 Å", "top, eV": 1.61}, {"from": "C", "to": "B", "in which": "the guest moves 2.24 Å", "top, eV": 1.61}, {"from": "B", "to": "D", "in which": "an atom of Ir moves 1.92 Å", "top, eV": 4.06}, {"from": "D", "to": "E", "in which": "an atom of Ir moves 1.78 Å", "top, eV": 3.88}, {"from": "E", "to": "F", "in which": "an atom of Ir moves 1.18 Å", "top, eV": 2.67}, {"from": "F", "to": "E", "in which": "an atom of Ir moves 1.18 Å", "top, eV": 2.67}, {"from": "E", "to": "D", "in which": "an atom of Ir moves 1.78 Å", "top, eV": 3.88}, {"from": "D", "to": "B", "in which": "an atom of Ir moves 1.92 Å", "top, eV": 4.06}]}, "notes_on_the_results": {"doubts": ["The final run for the highest saddle fell 0.05 eV into another electronic or magnetic state, and the atoms weren't relaxed again.", "With the final settings the highest saddle has forces of up to 0.81 eV/Å, so its energy may be a little high.", "The final run for another saddle fell 0.02 eV into another electronic or magnetic state, and the atoms weren't relaxed again."]}, "run_times": ["r²SCAN relaxation of the perfect supercell, in our DFT code (144 atoms): 59 s on 16 vCPUs (AMD EPYC).", "r²SCAN single points at the full cutoff, on the fine mesh with a search for lower electronic states, and on the coarse mesh, in our DFT code, 2 runs (143 to 144 atoms): 539 to 2,387 s each on 32 vCPUs (AMD EPYC).", "single points in PBEsol, RPBE, optB86b-vdW, in our DFT code, 2 runs (143 to 144 atoms): 159 to 240 s each on 8 vCPUs (AMD EPYC).", "relaxations of a reference crystal or molecule in each functional, in our DFT code, 8 runs (1 to 6 atoms): 8 to 46 s each on 8 vCPUs (AMD EPYC).", "a search for forms and paths with the learned potential PET-MAD-S 1.6, which only proposes structures (143 atoms): 3,241 s on 8 vCPUs (Intel Xeon).", "a stretch of the search for the lowest path, which is many r²SCAN relaxations and elastic bands, in our DFT code (143 atoms): 766 s on one H100.", "r²SCAN single points at the full cutoff, on the fine mesh with a search for lower electronic states, and on the coarse mesh, in our DFT code, 9 runs (143 to 144 atoms): 75 to 224 s each on one H100.", "single points in PBEsol, RPBE, optB86b-vdW, in our DFT code, 2 runs (143 to 144 atoms): 12 to 307 s each on one H100.", "a search for single sites' forms with the learned potential PET-MAD-S 1.6, which only proposes structures, 2 runs (143 to 144 atoms): 114 to 1,328 s each on 4 vCPUs (AMD EPYC).", "r²SCAN relaxations of one site, in our DFT code, 2 runs (143 to 144 atoms): 71 to 74 s each on 8 vCPUs (AMD EPYC)."]}